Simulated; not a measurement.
{"series": "Capture at the levels of B_Ga–Cd_Ga in wurtzite GaN", "what_changes": "the charge", "about": "These values are gathered from the members' own records, and the series may have further members that aren't given here. A pair of members is compared in the methods that have both. The methods disagree on it if two put it in opposite orders, each by more than any stated margin, and it's otherwise too close to tell if one is within that margin. Signs are counted likewise. A percentage is null where the mean size is within the margin. Agreement between methods doesn't show that they're right.", "quantities": [{"quantity": "the level above the valence band, in eV", "methods_and_checks": ["DFT, in supercells of 120 to 224 sites, with the screened hybrid HSE06, r²SCAN with 1/ε∞ of exact exchange (DD-r²SCAN), the middle-range hybrid HISS and plain r²SCAN. Each has its own band edges and its own curves, along the line between the two charges' minima. A small v is a vacancy. HSE06's levels passed their lab check, missing 55 measured ones, mostly in Si, Ge and GaN, by 0.13 eV on average (10% of the gap), while HISS's and r²SCAN's failed it. HSE06's differences within a host missed by 0.14 eV, nearly their own mean size, its only three in oxides were about 0.4 eV too shallow, and no gate oxide or silicon nitride was checked."], "members": [{"member": "(+1/0)", "note": "Its own record has further notes. It's outside the gap in r²SCAN. The search for starts, in HSE06 or r²SCAN, met a state well under its own lowest B_Ga–Cd_Ga(+1), at this charge or another, in which the host had rearranged further or another defect had formed. That state wasn't taken as a start.", "HSE06": 0.04, "DD-r²SCAN": 0.26, "HISS": 0.24, "r²SCAN": -0.12}, {"member": "(0/-1)", "HSE06": 0.61, "DD-r²SCAN": 0.87, "HISS": 0.94, "r²SCAN": 0.27}], "agreement": {"margin": 0.03, "all methods": {"on_each_pair's_order": {"disagree": 0}}, "DD-r²SCAN against HSE06": {"on_each_member's_sign": {"agree": 2, "disagree": 0}, "on_each_pair's_order": {"disagree": 0}, "mean_difference": 0.24, "mean_absolute_difference_as_percent_of_the_mean_size": 73.8, "mean_absolute_difference_in_changes_between_members_as_percent_of_their_mean_size": 7.0}, "HISS against HSE06": {"on_each_member's_sign": {"agree": 2, "disagree": 0}, "on_each_pair's_order": {"disagree": 0}, "mean_difference": 0.265, "mean_absolute_difference_as_percent_of_the_mean_size": 81.5, "mean_absolute_difference_in_changes_between_members_as_percent_of_their_mean_size": 22.8}, "r²SCAN against HSE06": {"on_each_pair's_order": {"disagree": 0}, "mean_difference": -0.25, "mean_absolute_difference_as_percent_of_the_mean_size": 76.9, "mean_absolute_difference_in_changes_between_members_as_percent_of_their_mean_size": 31.6}}}, {"quantity": "the mean of the two charges' relaxation energies, in eV", "methods_and_checks": ["DFT, in supercells of 120 to 224 sites, with the screened hybrid HSE06, r²SCAN with 1/ε∞ of exact exchange (DD-r²SCAN), the middle-range hybrid HISS and plain r²SCAN. Each has its own band edges and its own curves, along the line between the two charges' minima. A small v is a vacancy. These missed their lab check: 20 in HSE06, mostly in GaN, were too large by 0.17 eV on average (53% of their mean), as an offset and not a factor, though changes within a host were good to 28%."], "members": [{"member": "(+1/0)", "note": "Its own record has further notes. HSE06's and DD-r²SCAN's rest on an extended curve.", "HSE06": 0.35, "DD-r²SCAN": 0.38, "HISS": 0.53, "r²SCAN": 0.17}, {"member": "(0/-1)", "note": "r²SCAN's rests on an extended curve.", "HSE06": 0.49, "DD-r²SCAN": 0.55, "HISS": 0.7, "r²SCAN": 0.24}], "agreement": {"margin": 0.03, "all methods": {"on_each_member's_sign": {"agree": 2, "disagree": 0}, "on_each_pair's_order": {"disagree": 0}}, "DD-r²SCAN against HSE06": {"on_each_member's_sign": {"agree": 2, "disagree": 0}, "on_each_pair's_order": {"disagree": 0}, "mean_difference": 0.045, "mean_absolute_difference_as_percent_of_the_mean_size": 10.7, "mean_absolute_difference_in_changes_between_members_as_percent_of_their_mean_size": 21.4}, "HISS against HSE06": {"on_each_member's_sign": {"agree": 2, "disagree": 0}, "on_each_pair's_order": {"disagree": 0}, "mean_difference": 0.195, "mean_absolute_difference_as_percent_of_the_mean_size": 46.4, "mean_absolute_difference_in_changes_between_members_as_percent_of_their_mean_size": 21.4}, "r²SCAN against HSE06": {"on_each_member's_sign": {"agree": 2, "disagree": 0}, "on_each_pair's_order": {"disagree": 0}, "mean_difference": -0.215, "mean_absolute_difference_as_percent_of_the_mean_size": 51.2, "mean_absolute_difference_in_changes_between_members_as_percent_of_their_mean_size": 50.0}}}, {"quantity": "the classical barrier to capturing a hole, in eV, where the level is in the gap and the curves give one under 2.5", "methods_and_checks": ["DFT, in supercells of 120 to 224 sites, with the screened hybrid HSE06, r²SCAN with 1/ε∞ of exact exchange (DD-r²SCAN), the middle-range hybrid HISS and plain r²SCAN. Each has its own band edges and its own curves, along the line between the two charges' minima. A small v is a vacancy. These missed their lab check: half of 16 in HSE06 were 0.12 to 2.3 eV where the measured activation energy is under 0.09, so a high one doesn't show that the real capture is slow."], "members": [{"member": "(+1/0)", "note": "Its own record has further notes. HSE06's and DD-r²SCAN's rest on an extended curve.", "HSE06": 0.07, "DD-r²SCAN": 0.0, "HISS": 0.04}, {"member": "(0/-1)", "note": "HSE06's, DD-r²SCAN's, HISS's and r²SCAN's rest on an extended curve.", "HSE06": 0.05, "HISS": 0.06, "r²SCAN": 0.0}]}]}